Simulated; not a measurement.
{"formula": "MgAg9Zn2", "space_group": "P4/mmm", "property": "plasma frequency and Fermi velocity", "method": {"name": "r²SCAN", "program": "The DFT code and BoltzTraP2 26.3.1", "known_error": "In our tests on 28 metals, its plasma frequencies missed the measured ones by 13% in the median and were mostly too high, most of all in the magnets Fe and FeSn, at 1.7 and 2.6 times the measured."}, "notes": ["BoltzTraP2 interpolated the bands from 676 irreducible k-points. The sums over the Fermi surface are at 300 K, without spin–orbit coupling. The plasma frequency is Drude's, unscreened. All electrons are taken to have one mean free path λ, which isn't calculated. Correlations that make electrons heavier are left out."], "values": {"plasma_frequency_eV": 8.14, "rms_fermi_velocity_1e5_m_per_s": 12.6, "resistivity_times_mean_free_path_1e-16_ohm_m2": 9.69, "lowest_plasma_frequency_eV": 8.07, "highest_plasma_frequency_eV": 8.28, "resistivity_times_mean_free_path_along_best_axis_1e-16_ohm_m2": 9.57, "resistivity_times_mean_free_path_along_worst_axis_1e-16_ohm_m2": 9.95}, "structure": {"cell": {"a": 4.071, "c": 12.177}, "sites": [["Mg", "1a", 0, 0, 0], ["Ag", "1c", 0.5, 0.5, 0], ["Ag", "2e", 0, 0.5, 0.5], ["Ag", "2h", 0.5, 0.5, 0.3363], ["Ag", "4i", 0, 0.5, 0.1717], ["Zn", "2g", 0, 0, 0.3359]], "relaxed_in": "r²SCAN", "starting_structure": "a calculated one from the Alexandria database"}, "ground_state": {"method": "r²SCAN", "program": "dft", "energy_above_hull_meV_per_atom": 12, "magnetic_order": "none"}, "notes_on_the_results": {"notes": ["The plasma frequency is 8.07 eV in the ab plane and 8.28 along c, with a root mean square of 8.14. On their own k-mesh, these sums have 0.27 states per eV and atom at the Fermi level.", "The resistivity times λ is 9.57 × 10⁻¹⁶ Ω m² in the ab plane and 9.95 along c, with a harmonic mean of 9.69."]}, "run_times": {"this_property": ["r²SCAN single point with band energies (12 atoms, 256 k-points, bands at 50 k-points): 36 s on 4 vCPUs (Intel Xeon).", "r²SCAN single point with band energies, 6 runs (12 atoms, 256 k-points): from 8 s (bands at 112 k-points) to 23 s (bands at 320 k-points) on 16 vCPUs, summing to 98 s.", "BoltzTraP2, band interpolation and Boltzmann transport, 4 runs (12 atoms, 8 bands): from 17 s (112 irreducible k-points) to 23 s (270 irreducible k-points) on 4 vCPUs (AMD EPYC), summing to 83 s.", "Together these used 34 vCPU-minutes."]}}